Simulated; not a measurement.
{"formula": "LuCuB5O10", "space_group": "Ibam", "property": "magnetic ground state among collinear orders", "method": {"name": "r²SCAN+U (U = 3 eV on Cu)", "program": "dft", "known_error": "It can choose the wrong order, or give one to a crystal that really has none, and on three antiferromagnets of divalent Cu in our tests, r²SCAN with a U made the strongest coupling 1.3 to 1.9 times the measured one. Its competing phases and elements may have used one too. Put on one zero, their energies agreed within 0.13 meV per atom in nine of ten, but about one magnetic run in fifty ended in another state."}, "notes": ["The moments are spins alone, and a site's is that within a sphere whose radius is about 0.4 of its atom's shortest bond.", "A label such as O2 counts that element's sites, in the structure's order.", "In our tests on ten oxides and oxychlorides of divalent Cu, the gap in r²SCAN with a U missed measured ones by 0.4 eV on average, and was from 1.0 too narrow to 0.4 too wide."], "caution": "Some of these results are doubtful; see the notes after them.", "values": {"magnetic_order": "ferromagnetic", "kind_of_order_is_decided_in_this_method": false, "net_moment_μB_per_formula_unit": 1.0, "magnetisation_T": 0.071, "site_moments_μB": {"Cu": 0.74, "O2": 0.05}}, "structure": {"cell": {"a": 6.167, "b": 8.48, "c": 12.6}, "sites": [["Lu", "4a", 0, 0, 0.25], ["Cu", "4c", 0, 0, 0], ["B", "4b", 0.5, 0, 0.25], ["B", "16k", 0.1181, 0.3078, 0.0993], ["O", "8j", 0.1499, 0.3745, 0], ["O", "16k", 0.0643, 0.1555, 0.1121], ["O", "16k", 0.1512, 0.4054, 0.1862]], "relaxed_in": "r²SCAN+U (U = 3 eV on Cu)", "starting_structure": "a measured one from the Crystallography Open Database"}, "ground_state": {"method": "r²SCAN+U", "program": "dft", "energy_above_hull_meV_per_atom": 20}, "notes_on_the_results": {"notes": ["The lowest orders that were compared lie within 1 meV per magnetic atom of each other, so in this method the crystal would order only below about 10 K, if at all, unless other pairs of spins couple more strongly.", "The crystal's relaxation began in space group Iba2 with 34 atoms in the primitive cell, and ended within 0.03 Å of the higher symmetry of space group Ibam.", "The magnetic order is undecided, since the lowest states are too close to rank with confidence. One of them has opposed spins and no net moment, and the values are for another.", "This is the lowest state found from nine collinear starts. With the two compared states relaxed and with the full k-points, the best other state, in which the share of Cu–Cu pairs that are opposed is all at 5.24 Å, none at 6.17 Å and all at 6.30 Å, lies within 0.1 meV per Cu of it. The gap depends on the order: in r²SCAN+U and on the same k-points, another state, with opposed spins and no net moment, has a gap that is 0.09 eV wider.", "The electrons with a U may settle in several states, and this is the lowest that a search found in this cell."]}}